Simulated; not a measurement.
{"formula": "KNa2O(OH)", "space_group": "I4mm", "property": "point defect", "of": {"defect": "interstitial O"}, "method": {"name": "DD-RSH-CAM supercell at one k-point, with the atoms held where r²SCAN left them after a search in PBEsol, and corrected for its size", "program": "VASP 6.6.1, with our DFT code for the band gap and the permittivities, and pydefect 0.10.1 for the correction"}, "notes": ["Charges from +2 to −2 were calculated, in a supercell of 54 atoms whose images lie 9.8 Å apart. There, at one mean-value k-point, away from Γ, VASP relaxed 18 defect structures with PBEsol, and then, with r²SCAN, the best at each charge that the defect held. A relaxation stops, often at its first step in the second functional, once it is predicted to gain under 4 meV more in the first or 8 meV in the second, and that gain is counted. One that runs out of steps may have up to 50 meV left. The size correction (after Kumagai and Oba) uses a static permittivity of 8.2 to 14.2 by axis.", "VASP then ran DD-RSH-CAM on four of the defect's structures and on the perfect cell, with the atoms held. Those are the states that were stable in r²SCAN or might become so, and the hybrid hasn't tested any other charge. The valence-band top is the perfect cell's highest level, moved by r²SCAN's step from its k-point to the true top, and the gap of 6.1 eV is DD-RSH-CAM's by our DFT code. DD-RSH-CAM's share of exact exchange falls from 100% at short range to 37% at long range, which is the inverse of the crystal's electronic permittivity, and is half way between at 0.4 Å.", "Only its likeliest places were calculated, so a lower one may have been missed. Only the nearest neighbours are listed, so longer bonds may be left out.", "In our tests on nine oxides of Zn, Cd or main-group metals, DD-RSH-CAM's gap was always wider than the measured one, by 0.7 eV on average. So this gap may be too wide, and levels may lie nearer one edge or both than is given.", "The remaining notes are on the crystal's structure and ground state.", "The gap in r²SCAN is typically 20 to 30% too narrow, by our tests."], "caution": "Some of these results are doubtful; see the notes after them.", "structure": {"cell": {"a": 3.901, "c": 10.448}, "sites": [["K", "2a", 0, 0, 0], ["Na", "4b", 0, 0.5, 0.2416], ["O", "2a", 0, 0, 0.364], ["O", "2a", 0, 0, 0.6302], ["H", "2a", 0, 0, 0.4601]], "relaxed_in": "r²SCAN", "starting_structure": "a calculated one, made by putting other elements into a structure from the Materials Project or the Crystallography Open Database and relaxing it with the learned potential PET-OMat"}, "values": {"host_band_gap_eV": 6.13, "stable_charges": [0, -2], "further_charges_may_be_stable": true, "transition_levels": [{"charges": "0/-2", "above_valence_band_eV": 4.32, "below_conduction_band_eV": 1.82}]}, "ground_state": {"method": "r²SCAN", "program": "our DFT code", "energy_above_hull_meV_per_atom": 41, "magnetic_order": "none"}, "notes_on_the_results": {"notes": ["As the Fermi level rises through the gap, the defect's charge goes from 0 to −2. (0/−2) lies 4.32 eV above the valence-band top and 1.82 eV below the conduction-band bottom. It takes more than one electron at once (negative U), and there the charge −1 lies 0.67 eV higher. No positive state was found to be stable in the gap.", "Counting from the valence-band top, the study from r²SCAN's energies, in HSE06's gap of 3.8 eV, has (0/−2) at 2.65 eV. That puts (0/−2) 1.20 eV below HSE06's conduction-band bottom.", "At a charge of −2, it has 1 H at 1.02 Å, and 2 H atoms have moved 0.9 to 1.1 Å off their sites. At a charge of 0, it has 1 O at 1.49 Å and 1 H at 1.61 Å, and one H atom has moved 1.1 Å away from it.", "At a charge of 0, DD-RSH-CAM leaves a force of 2.0 eV/Å, net of any in the perfect cell, on an atom, so that state might gain up to some tenths of an eV by relaxing.", "At a charge of +1, r²SCAN's own state would be stable. It is left out, since this method can't put a further hole's energy on the same footing as the trapped first one's, so the defect may well turn positive."], "on_the_method": {"known_error": "This sort of defect wasn't checked systematically, but donors' levels deeper than 0.1 eV were 0.4 eV from measured ones on average, and anion vacancies' 0.2 eV."}}, "run_times": {"this_property": ["Our DFT code, r²SCAN DFPT permittivity and Born charges with their ground state (6 atoms, 128 k-points, further k-points of its own for the field's response): 12 s on 4 vCPUs (Intel Xeon).", "Our DFT code, RPA@r²SCAN dielectric matrix at one q-point with its ground state (6 atoms, 9 k-points, 714 empty bands, 150 eV screening cutoff): 12 s on 4 vCPUs (Intel Xeon).", "Our DFT code, DD-RSH-CAM single point (6 atoms, 147 k-points): 3.3 min on 16 vCPUs (Intel Xeon).", "Our DFT code, DD-RSH-CAM's screened stand-in single point with band energies, 2 runs (6 atoms, 147 k-points): 3.9 min (bands at 2 k-points) and 5.2 min (bands at 1 k-point) on 16 vCPUs (Intel Xeon).", "Our DFT code, r²SCAN single point (6 atoms, 128 k-points): 5 s on 4 vCPUs (Intel Xeon).", "Our DFT code, HSE06 single point with band energies, 2 runs (6 atoms, 147 k-points): 2.6 min (bands at 2 k-points) and 2.7 min (bands at 1 k-point) on 16 vCPUs (Intel Xeon).", "Our DFT code, r²SCAN single point with band energies (6 atoms, 243 k-points, bands at 4 k-points): 5 s on 4 vCPUs (Intel Xeon).", "Our DFT code, r²SCAN DFPT Γ-point phonons, permittivity and Born charges with their ground state (6 atoms, 128 k-points, further k-points of its own for the field's response): 17 s on 4 vCPUs (Intel Xeon).", "pydefect, finite-size charge corrections, 29 runs: 1 to 4 s each on 4 vCPUs (AMD EPYC), summing to 78 s.", "Its runs, timed or not, include those on the perfect crystal, and the semilocal search for the defect's structures."]}}